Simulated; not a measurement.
{"formula": "Gd2O2S", "space_group": "P-3m1", "property": "band gap and magnetic moments under pressure", "method": {"name": "r²SCAN, from cells of slightly less and more volume with the shape and atoms relaxed, at 0 K", "program": "dft", "known_error": "In our tests of r²SCAN on nine mostly stiff crystals without moments, the gap's dE/d ln V was on average 1.0 eV from the measured one and its dE/dP 7 meV per GPa, though a soft crystal's error per GPa can be many times that, and those tests say nothing of a magnet's slopes."}, "notes": ["The remaining notes are on the crystal's structure and ground state.", "The gap in r²SCAN is typically 20 to 30% too narrow, by our tests.", "r²SCAN can choose the wrong magnetic order, or give one to a crystal that really has none."], "values": {"gap_slope_with_pressure_meV_per_GPa": 24.1, "gap_slope_with_log_volume_eV": -2.91, "least_direct_gap_slope_with_log_volume_eV": -3.15, "log_moment_slope_with_log_volume": 0.02, "hydrostatic_bulk_modulus_GPa": 121}, "structure": {"cell": {"a": 3.854, "c": 6.67}, "sites": [["Gd", "2d", "1/3", "2/3", 0.2816], ["O", "2d", "1/3", "2/3", 0.6288], ["S", "1a", 0, 0, 0]], "relaxed_in": "r²SCAN", "starting_structure": "a measured one from the Crystallography Open Database"}, "ground_state": {"method": "r²SCAN", "program": "dft", "energy_above_hull_meV_per_atom": 0, "band_gap_eV": 3.24, "magnetic_order": "antiferromagnetic"}, "notes_on_the_results": {"notes": ["With 2% less and more volume (steps of 0.02 in ln V), and the shape and atoms relaxed, in the same magnetic order, the pressure changes by +2.52 and −2.32 GPa, which is a bulk modulus of 121 GPa. Each 1% of volume changes a by 0.32% and c by 0.36%.", "The r²SCAN gap changes by +55 meV when squeezed and by −62 meV when stretched, so dE/d ln V is −2.91 eV and dE/dP is 24.1 meV per GPa.", "The least direct gap changes by +60 meV when squeezed and by −66 meV when stretched, so its dE/d ln V is −3.15 eV and its dE/dP is 26.0 meV per GPa.", "The integral of the spin density's size, which is 2.83 μB per atom, changes by −0.04% when squeezed and by +0.03% when stretched, so d ln m/d ln V is 0.02."]}, "run_times": {"this_property": ["r²SCAN relaxation in a fixed cell, 7 runs (10 atoms, 240 k-points, spin-polarised): from 19 s (2 steps) to 34 s (4 steps) on 16 vCPUs (AMD EPYC), summing to 3.0 min.", "r²SCAN single point with band energies, 3 runs (10 atoms, 240 k-points, bands at 74 k-points, spin-polarised): 13 to 14 s each on 16 vCPUs (AMD EPYC), summing to 41 s.", "Together these used 59 vCPU-minutes."]}}